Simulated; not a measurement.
{"formula": "Zr3Pd4", "space_group": "R-3", "property": "orbital make-up of the electronic states", "method": {"name": "r²SCAN, with Löwdin's projections of the states", "program": "our DFT code", "known_error": "In our tests on 61 crystals, our DFT code and VASP agreed within 0.05 eV on a centre and 1 point on a share nine times in ten, but another choice of orbitals often changes a share by 10 to 60% of itself, and typically moves a centre by 0.1 eV, or by 0.3 for an early metal's d and 0.7 for a metal's p."}, "notes": ["Our DFT code projects the states on free atoms' orbitals, made orthogonal by Löwdin's method, and our own script averages over energy, so counts and shares are approximate.", "A shell's centre is the mean energy of the middle 80% of its filled states, over all its element's atoms, and its marks are the means around their 10% and 90% points. Its count includes its share of the bonds, so a formally empty shell has one too.", "Energies are from the Fermi level, and states are counted down to −12 eV, or −17 for Zr 4d. A shell may have gaps between its marks, so its centre is a mean and needn't be a level. Weight in a distant band can pull a mark far out, and the centre too.", "Densities of states are of both spins, and are converged to about 5%, except beside narrow peaks and in dips. Those at the Fermi level are averaged over about 0.1 eV, so beside a steep edge they take in its tail.", "The rest of the states lies in shells that aren't named, such as most elements' outer s, or in no orbital, as between the atoms. Most metals' empty p shells aren't projected on, so their neighbours' counts and shares take in part of that weight."], "structure": {"cell": {"a": 12.562, "c": 5.549}, "sites": [["Zr", "18f", 0.0426, 0.2164, 0.2236], ["Pd", "3a", 0, 0, 0], ["Pd", "3b", 0, 0, 0.5], ["Pd", "18f", 0.054, 0.2695, 0.7078]], "relaxed_in": "r²SCAN", "starting_structure": "a calculated one from the Materials Project"}, "values": {"filled_shells": {"Zr 4d": {"electrons_per_atom": 2.9, "centre_eV": -2.61, "lower_mark_eV": -5.1, "upper_mark_eV": -0.3}, "Pd 4d": {"electrons_per_atom": 9.2, "centre_eV": -3.84, "lower_mark_eV": -5.0, "upper_mark_eV": -2.4}}, "states_at_the_fermi_level_per_eV_per_atom": 0.55, "mean_states_per_eV_per_atom_in_ranges_from_the_fermi_level": {"−1.5 to 0 eV": 0.57, "−0.3 to 0 eV": 0.61, "0 to 0.3 eV": 0.69, "0 to 1.5 eV": 0.91}, "shares_at_the_fermi_level_percent": {"Zr 4d": 61, "Pd 4d": 14, "the rest": 24}, "states_at_the_fermi_level_per_eV_per_atom_of_its_element": {"Zr 4d": 0.78, "Pd 4d": 0.14}}, "ground_state": {"method": "r²SCAN", "program": "our DFT code", "energy_above_hull_meV_per_atom": 19, "magnetic_order": "none"}, "notes_on_the_results": {"notes": ["Within 1.5 eV of the Fermi level the density of states, per eV and atom and averaged over about 0.1 eV, is highest (1.13) at +0.45 eV. Within 1.5 eV of the Fermi level it is lowest (0.37) at the lower end of that range."]}, "run_times": {"this_property": ["Our DFT code, r²SCAN single point with density of states (14 atoms, 7×7×7 k-mesh, 13×13×13 k-mesh for the density of states): 67 s on 16 vCPUs (AMD EPYC)."]}}